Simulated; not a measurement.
{"formula": "YCd4O(BO3)3", "space_group": "Cm", "property": "Seebeck coefficient against doping and temperature", "of": {"carriers": "holes"}, "method": {"name": "Boltzmann equation at a constant relaxation time, on r²SCAN's bands with spin–orbit coupling", "program": "The DFT code and BoltzTraP2 26.3.1", "known_error": "In our only tests with gaps over 1 eV in r²SCAN, on three oxides and TiCoSb, whose gaps reach 2.2 eV, it fell short of all 14 measured coefficients, typically by a third."}, "notes": ["BoltzTraP2 interpolated the bands from 153 k-points that symmetry leaves distinct, and misses further points near the edges by about 1 meV.", "Each mass is that of one parabolic band with as many holes and the same conductivity or Seebeck coefficient.", "The values without an axis are for grains of all orientations side by side. In so low a symmetry the axes are the conductivity's principal ones, which are found anew at each doping and temperature.", "While one sign of carrier conducts, the coefficient depends on how the relaxation time changes with energy, and not on its length. The second set of values has scattering in proportion to the density of states, which in doped crystals missed measurements by more, nearly always falling short, and sometimes had the wrong sign.", "Doping only moves the Fermi level in the static crystal's bands, which is crude at 10²¹ per cm³. Phonon drag and polarons are left out, and whether the crystal can be so doped or so heated isn't calculated.", "The remaining notes are on the crystal's structure and ground state.", "The gap in r²SCAN is typically 20 to 30% too narrow, by our tests."], "caution": "Some of these results are doubtful; see the notes after them.", "structure": {"cell": {"a": 7.924, "b": 15.726, "c": 3.491, "beta": 99.99}, "sites": [["Y", "2a", 0.0006, 0, -0.0041], ["Cd", "4b", 0.1401, 0.3882, 0.3351], ["Cd", "4b", 0.2615, 0.184, 0.6337], ["B", "2a", 0.3693, 0, 0.7062], ["B", "4b", 0.4513, 0.3039, 0.0868], ["O", "2a", 0.195, 0, 0.5832], ["O", "2a", 0.8236, 0, 0.4231], ["O", "4b", 0.0879, 0.1417, 0.0681], ["O", "4b", 0.2901, 0.324, 0.8919], ["O", "4b", 0.4556, 0.0763, 0.7671], ["O", "4b", 0.476, 0.2323, 0.3129]], "relaxed_in": "r²SCAN", "starting_structure": "a measured one from the Crystallography Open Database"}, "values": {"net_doping_per_cm3": [1e+18, 1e+19, 1e+20, 1e+21], "seebeck_coefficient_microvolt_per_K": {"300 K": [653, 455, 259, 89], "600 K": [739, 540, 343, 156], "900 K": [789, 590, 393, 200]}, "seebeck_coefficient_with_scattering_by_density_of_states_microvolt_per_K": {"300 K": [598, 400, 206, 26], "600 K": [682, 483, 286, 96], "900 K": [736, 537, 340, 147]}, "seebeck_coefficient_by_axis_microvolt_per_K": {"best conducting": {"300 K": [644, 445, 250, 75], "600 K": [729, 531, 334, 148], "900 K": [786, 588, 390, 200]}, "second": {"300 K": [651, 453, 257, 79], "600 K": [725, 527, 329, 137], "900 K": [770, 572, 374, 179]}, "third": {"300 K": [714, 516, 324, 161], "600 K": [805, 607, 409, 213], "900 K": [832, 634, 436, 236]}}, "conductivity_over_relaxation_time_1e18_per_ohm_m_s": {"300 K": [0.0096, 0.096, 0.94, 7.2], "600 K": [0.006, 0.06, 0.58, 4.8], "900 K": [0.0041, 0.041, 0.4, 3.5]}, "conductivity_over_relaxation_time_by_axis_1e18_per_ohm_m_s": {"best conducting": {"300 K": [0.014, 0.14, 1.4, 9.5], "600 K": [0.008, 0.08, 0.78, 6.1], "900 K": [0.0053, 0.053, 0.52, 4.5]}, "second": {"300 K": [0.012, 0.12, 1.2, 9.1], "600 K": [0.0073, 0.073, 0.71, 5.6], "900 K": [0.0046, 0.046, 0.45, 3.8]}, "third": {"300 K": [0.0024, 0.024, 0.25, 3.0], "600 K": [0.0026, 0.026, 0.26, 2.7], "900 K": [0.0023, 0.023, 0.23, 2.3]}}, "fermi_level_below_the_valence_band_top_eV": {"300 K": [-0.13, -0.07, -0.01, 0.08], "600 K": [-0.34, -0.22, -0.1, 0.04], "900 K": [-0.57, -0.39, -0.21, -0.02]}, "conductivity_mass_in_electron_masses": {"300 K": [2.9, 2.9, 3.0, 3.9], "600 K": [4.7, 4.7, 4.8, 5.9], "900 K": [6.9, 6.9, 7.0, 8.0]}, "seebeck_mass_in_electron_masses": {"300 K": [3.4, 3.4, 3.4, 3.1], "600 K": [3.3, 3.3, 3.3, 3.2], "900 K": [3.3, 3.3, 3.3, 3.2]}, "highest_power_factor_over_relaxation_time_1e10_W_per_m_K2_s": {"300 K": 7.9, "600 K": 12, "900 K": 14}, "doping_at_that_power_factor_per_cm3": {"300 K": 3e+20, "600 K": 7e+20, "900 K": 1e+21}, "seebeck_coefficient_at_that_power_factor_microvolt_per_K": {"300 K": 167, "600 K": 185, "900 K": 200}, "gap_of_these_bands_eV": 2.66}, "ground_state": {"method": "r²SCAN", "program": "dft", "energy_above_hull_meV_per_atom": 5, "magnetic_order": "none"}, "notes_on_the_results": {"notes": ["The bands have a gap of 2.66 eV, against a gap of 2.66 eV without spin–orbit coupling.", "Within 0.3 eV of their top, the valence bands have maxima at the zone-boundary point k = (0, 1, 0) (one valley), at the zone-boundary point k = (0, 0, 0.5) (one valley, 0.10 eV lower) and at a point near k = (0.17, 1, 0.22) (2 valleys, 0.22 eV lower). Here k is in the reciprocal axes of the conventional cell. Valleys with a barrier of under 15 meV between them count as one.", "The highest power factor is sought among the dopings of 10¹⁷ to 10²¹ per cm³ that give the coefficient the carriers' own sign, and leave the Fermi level within 0.5 eV of the gap. At 900 K it is still rising at one of those limits."]}, "run_times": {"this_property": ["r²SCAN+SOC single point with band energies, 3 runs (18 atoms, 48 k-points): from 27 s (bands at 64 k-points) to 37 s (bands at 87 k-points) on 16 vCPUs (AMD EPYC), summing to 93 s.", "BoltzTraP2, band interpolation and Boltzmann transport (18 atoms, 16 bands, 153 irreducible k-points): 7 s on 4 vCPUs (AMD EPYC).", "BoltzTraP2, band interpolation and search for valleys (18 atoms, 16 bands, 153 irreducible k-points): 3 s on 4 vCPUs (AMD EPYC).", "Together these used 25 vCPU-minutes."]}}